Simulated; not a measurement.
{"material": "amorphous Zr₅₀Ti₄₀Ba₁₀ oxide", "nominal_atomic_percent": {"Ba": 3.45, "O": 65.52, "Ti": 13.79, "Zr": 17.24}, "how_its_cells_were_made": "The learned potential PET-MAD-S 1.6 cooled 6 melts of about 100 atoms (starting temperature 3700 to 4200 K) at 81 to 92 K/ps, with its pressure corrected to DFT's, to 45% of their starting temperature, and then to 300 K in a few ps. VASP, in r²SCAN+rVV10 without spin, then relaxed each glass's atoms and volume at 0 K. Springs kept the hot anions from pairing. So fast a quench leaves more disorder than a real glass has, and the composition may really crystallise or unmix.", "cell": "Number 5 of 6. One cell's values scatter about the glass's.", "atoms_in_the_cell": {"Ba": 3, "O": 67, "Ti": 14, "Zr": 18}, "structure": {"method": "A learned potential's quench, last relaxed in r²SCAN+rVV10 by our DFT code.", "cubic_cell_side_angstrom": 10.925, "positions_angstrom": {"Ba": [[5.53, 6.95, 6.94], [9.35, 7.93, 4.35], [4.36, 10.9, 2.97]], "O": [[0.85, 1.15, 4.27], [6.47, 2.19, 9.77], [0.76, 1.84, 7.21], [8.63, 2.36, 3.78], [4.48, 6.95, 9.43], [0.42, 4.56, 8.51], [10.48, 10.61, 8.84], [1.69, 6.56, 0.68], [9.86, 6.29, 9.77], [9.27, 5.05, 1.51], [7.75, 6.24, 8.24], [2.93, 0.22, 5.35], [1.11, 4.12, 5.84], [10.77, 7.53, 2.16], [7.38, 6.41, 3.48], [10.11, 5.26, 3.88], [4.59, 9.5, 9.01], [9.37, 3.57, 7.33], [4.14, 8.22, 3.42], [6.08, 4.93, 1.62], [8.13, 1.1, 6.65], [10.2, 1.86, 1.2], [9.62, 8.35, 8.14], [9.87, 10.89, 2.8], [10.0, 6.0, 6.57], [2.12, 5.69, 3.28], [3.45, 2.8, 4.21], [3.12, 9.36, 0.43], [9.86, 2.17, 9.69], [5.66, 0.56, 7.54], [2.32, 1.37, 1.47], [0.63, 10.57, 0.5], [7.78, 9.38, 5.92], [1.39, 8.02, 4.4], [3.1, 6.54, 6.0], [3.87, 4.39, 7.46], [1.3, 6.98, 8.15], [4.68, 5.81, 3.83], [10.64, 9.79, 6.24], [6.85, 8.91, 2.71], [7.2, 9.2, 8.6], [8.96, 9.15, 0.08], [5.65, 10.06, 0.4], [6.24, 0.8, 4.64], [2.09, 10.48, 8.79], [6.48, 3.17, 7.23], [0.97, 3.4, 2.45], [8.4, 4.13, 9.74], [1.66, 2.21, 10.01], [5.01, 4.2, 10.05], [2.49, 5.25, 9.53], [7.87, 0.33, 1.0], [4.22, 1.14, 9.67], [5.14, 2.42, 1.56], [3.23, 4.25, 1.15], [3.41, 1.8, 7.18], [2.24, 9.15, 6.72], [4.96, 9.47, 6.08], [4.34, 6.98, 0.96], [1.57, 10.06, 2.83], [7.91, 2.98, 1.28], [6.2, 3.53, 3.87], [8.22, 4.33, 5.21], [8.12, 0.43, 9.15], [0.37, 4.39, 0.22], [6.69, 7.83, 0.15], [0.69, 8.24, 10.13]], "Ti": [[0.43, 2.69, 8.68], [0.7, 0.73, 2.5], [9.44, 3.7, 0.28], [4.67, 8.4, 10.58], [3.88, 5.57, 10.62], [9.3, 5.29, 8.26], [6.15, 3.36, 0.51], [7.31, 9.4, 1.09], [8.78, 1.34, 2.31], [1.79, 3.15, 0.91], [2.93, 6.99, 4.23], [0.86, 6.27, 9.9], [6.38, 10.54, 6.0], [10.11, 4.54, 5.59]], "Zr": [[9.75, 0.16, 10.62], [8.07, 2.38, 8.44], [6.07, 0.02, 9.5], [8.26, 7.76, 9.56], [4.77, 2.83, 8.33], [8.91, 10.16, 7.49], [7.19, 2.55, 5.33], [1.19, 8.58, 1.14], [7.94, 4.57, 3.1], [1.33, 9.91, 5.03], [0.75, 8.98, 8.13], [2.13, 5.33, 7.25], [3.61, 10.61, 7.33], [5.66, 7.06, 2.58], [4.38, 4.0, 2.99], [0.43, 5.53, 2.18], [2.6, 0.32, 10.52], [2.13, 2.2, 5.57]]}}, "density": {"method": "The volume that VASP's r²SCAN+rVV10 gave after the learned potential's quench.", "known_error": "It was 4% from the measured density (root mean square) in 45 oxide glasses and dense films.", "g_per_cm3": 4.83}, "thermal_conductivity": {"method": "Calculated by the harmonic theory of Allen and Feldman, in r²SCAN+rVV10 without spin, by our plane-wave PAW DFT code. That relaxed the cell's atoms again at its volume, to 0.003 eV/Å, and found its force constants by perturbation theory, at 500 eV and Γ. They were interpolated to 4×4×4 wavevectors, with the long-ranged forces of the Born charges. A mode's diffusivity sums its couplings to the others by the heat flux, and we gave that sum's delta function a Gaussian's standard deviation of 1.1 meV, which is four spacings of the lower half of the modes. The modes have Bose–Einstein statistics, and the structure is frozen at every temperature. Anharmonicity, the long free paths of sound waves, any electrons' heat and a film's interfaces are left out.", "known_error": "It usually reads low, and it failed its check on films. For about 55 bulk oxide glasses at room temperature, it gave a median 0.8 of the measured value, and 0.65 to 1.1 for eight in ten. About a quarter of those were measured as diffusivities, which we multiplied by our own heat capacities. For 19 oxide and nitride films the median was 0.8 too, but that range was 0.5 to 1.6, and it predicted the changes between one laboratory's films no better than assuming none. In–Zn and In–Ga–Zn oxides read 0.45 to 0.75, and no oxide of Hf or Zr could be checked. Other temperatures are nearly unchecked, and the cold values can be much lower still, as Si₃N₄'s was at 100 K.", "cautions": ["Some of these results are doubtful; see the notes after them."], "at_300_k_w_per_m_k": 0.927, "along_x_y_and_z_at_300_k_w_per_m_k": [0.922, 0.956, 0.902], "by_temperature_w_per_m_k": {"100 K": 0.438, "150 K": 0.623, "200 K": 0.76, "250 K": 0.857, "300 K": 0.927, "400 K": 1.01, "500 K": 1.06, "600 K": 1.09}, "notes_on_the_results": {"cautions": ["In this cell, some interpolated modes away from Γ are imaginary, and are left out."]}}, "dielectric_response": {"method": "Perturbation theory in r²SCAN+rVV10 by our DFT code, on a shifted 2×2×2 mesh, with the ions' part from the harmonic modes at Γ. One soft mode can dominate that part in a cell.", "known_error": "These weren't themselves checked against measurements. In 356 oxide cells both constants were a median 2% above those of a method in VASP, whose static constant erred by about 25% against measured oxides. That one was 1.6 to 1.8 times too high for five of nine films with much La or Zr, and only 0.4 to 0.6 of the four highest measured constants, those of Nb₂O₅, SrTa₂O₆, LaLuO₃ and a bismuth borate.", "electronic_dielectric_constant": 4.65, "static_dielectric_constant": 24.5, "mean_born_charges_e": {"Ba": 3.0, "O": -2.5, "Ti": 4.58, "Zr": 5.24}}, "run_times": ["r²SCAN+rVV10 relaxation, perturbation theory with a field and Allen–Feldman sums in our DFT code (102 atoms): 568 s on 16 vCPUs (AMD EPYC)."]}